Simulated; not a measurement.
{"formula": "ZnF2", "space_group": "P4_2/mnm", "property": "effective masses", "method": {"name": "r²SCAN without spin–orbit coupling or phonons, as the bare bands' conductivity masses, averaged over each edge's carriers at 300 K", "program": "The DFT code and BoltzTraP2 26.3.1", "known_error": "In our tests against HSE06 with spin–orbit coupling, r²SCAN's mean masses were 8% off for the electrons of 12 semiconductors and 13% off for the holes of nine, which were mostly too light."}, "notes": ["A carrier's mass is the harmonic mean over directions.", "The distance to the next band is the least at one k-point, among the states within 0.1 eV of the edge.", "The remaining notes are on the crystal's structure and ground state.", "The gap of a halide in r²SCAN is typically 25 to 35% too narrow, by our tests."], "structure": {"cell": {"a": 4.704, "c": 3.126}, "sites": [["Zn", "2a", 0, 0, 0], ["F", "4f", 0.3032, 0.3032, 0]], "relaxed_in": "r²SCAN", "starting_structure": "a measured one from the Crystallography Open Database"}, "values": {"electron_mass_mₑ": 0.46, "electron_masses_by_direction_mₑ": {"in the ab plane": 0.47, "along c": 0.43}, "electron_density_of_states_mass_mₑ": 0.45, "effective_density_of_conduction_states_at_300_K_per_cm3": 7.6e+18, "conduction_bottom_at": "Γ", "distance_to_the_next_conduction_band_eV": "over 5", "hole_mass_mₑ": 2.8, "hole_masses_by_direction_mₑ": {"in the ab plane": 2.4, "along c": 4.2}, "hole_density_of_states_mass_mₑ": 4.7, "effective_density_of_valence_states_at_300_K_per_cm3": 2.6e+20, "valence_top_at": "Γ", "distance_to_the_next_valence_band_eV": 0.0}, "ground_state": {"method": "r²SCAN", "program": "dft", "energy_above_hull_meV_per_atom": 0, "magnetic_order": "none"}, "notes_on_the_results": {"notes": ["Electrons, whose edge lies at Γ: 0.47 mₑ in the ab plane and 0.43 along c, with a harmonic mean of 0.46. Their density-of-states mass, with all bands and valleys, is 0.45 mₑ. At the edge's own wavevector, the next band lies 6.04 eV higher. Among the states within 0.1 eV of the edge, that vertical distance falls to about 5.60 eV."]}, "run_times": {"this_property": ["r²SCAN single point with band energies, 6 runs (6 atoms, 128 k-points): from 3 s (bands at 254 k-points) to 13 s (bands at 279 k-points) on 4 vCPUs, summing to 44 s.", "BoltzTraP2, band interpolation and Boltzmann transport (6 atoms, 4 bands, 786 irreducible k-points): 37 s on 4 vCPUs (AMD EPYC).", "Together these used 5.4 vCPU-minutes."]}}